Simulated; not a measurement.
{"formula": "Li5PuO5", "space_group": "C2/m", "property": "effective masses", "method": {"name": "r²SCAN without spin–orbit coupling or phonons, as the bare bands' conductivity masses, averaged over each edge's carriers at 300 K", "program": "The DFT code and BoltzTraP2 26.3.1"}, "notes": ["A carrier's mass is the harmonic mean over directions.", "The distance to the next band is the least at one k-point, among the states within 0.1 eV of the edge.", "The masses are averaged over magnetic domains.", "The moments are held in their order, which a real crystal may have lost at 300 K. Another order, even of nearly the same energy, can halve or double a heavy mass.", "Values are capped at 50 mₑ. A heavier mass is only rough, and the interpolation's noise can make it far too light.", "In reality an actinide's 5f bands are much changed by spin–orbit coupling and by correlation, which are left out, so the figures for any edge that is made of them are only a rough guide.", "The remaining notes are on the crystal's structure and ground state.", "A partly filled 5f shell has several states in r²SCAN, and a calculation can end in one that is up to 0.1 eV per atom above the lowest, with another gap and another ranking of the magnetic orders.", "r²SCAN puts the filled 5f levels of plutonium too high and the empty ones too low, so the real gap may be much wider than r²SCAN's, as it was by 1.5 to 2 eV in our tests of three dioxides.", "r²SCAN can choose the wrong magnetic order, or give one to a crystal that really has none."], "caution": "Some of these results are doubtful; see the notes after them.", "structure": {"cell": {"a": 9.888, "b": 4.33, "c": 6, "beta": 111.04}, "sites": [["Li", "2a", 0, 0, 0], ["Li", "4i", 0.287, 0, 0.1601], ["Li", "4i", 0.3138, 0, 0.6376], ["Pu", "2c", 0, 0, 0.5], ["O", "2d", 0, 0.5, 0.5], ["O", "4i", 0.149, 0, 0.3185], ["O", "4i", 0.1709, 0, 0.824]], "relaxed_in": "r²SCAN", "starting_structure": "a calculated one from the Alexandria database"}, "values": {"electron_mass_mₑ": 43, "electron_masses_by_direction_mₑ": {"at 6° from a": 20, "along b": "over 50", "at 6° from the normal to the ab plane": "over 50"}, "electron_density_of_states_mass_mₑ": 23, "effective_density_of_conduction_states_at_300_K_per_cm3": 2.8e+21, "distance_to_the_next_conduction_band_of_its_spin_eV": 0.51, "hole_mass_mₑ": 18, "hole_masses_by_direction_mₑ": {"at 2° from c": 10, "along b": 27, "at 2° from the normal to the bc plane": 30}, "hole_density_of_states_mass_mₑ": 11, "effective_density_of_valence_states_at_300_K_per_cm3": 8.7e+20, "distance_to_the_next_valence_band_of_its_spin_eV": 0.08}, "ground_state": {"method": "r²SCAN", "program": "dft", "energy_above_hull_meV_per_atom": 17, "magnetic_order": "antiferromagnetic"}, "notes_on_the_results": {"notes": ["Electrons: 19.9 mₑ at 6° from a, 93 along b and 110 at 6° from the normal to the ab plane, with a harmonic mean of 42.5. Their density-of-states mass, with all bands and valleys, is 23.2 mₑ. At the edge's own wavevector, the next band of its spin lies 0.59 eV higher. Among the states within 0.1 eV of the edge, that vertical distance falls to about 0.51 eV.", "The gap of these bands, 1.29 eV, is well under HSE06's, 3.08, so their edges may be other states than the real ones, or have other shapes.", "The magnetic cell is twice as large as the crystal's primitive cell. That folds the bands, so the next band can be the same one, brought from another wavevector.", "The remaining notes are on the crystal's structure and ground state.", "The ground state's moments on plutonium are the spins alone, without the orbital moments that spin–orbit coupling brings. The real moments on plutonium, and their order, may be quite different, or they may vanish."], "on_the_method": {"known_error": "We have no test on magnets or on bands as narrow as its electrons' and holes', whose masses depend strongly on the functional, and whose real carriers often hop as small polarons."}}, "run_times": {"this_property": ["r²SCAN single point with band energies, 5 runs (22 atoms, 168 k-points, spin-polarised): from 94 s (bands at 1 k-point) to 2.6 min (bands at 320 k-points) on 16 vCPUs, summing to 10 min.", "BoltzTraP2, band interpolation and Boltzmann transport (22 atoms, 8 bands, 167 irreducible k-points): 6 s on 4 vCPUs (AMD EPYC).", "Together these used 2.8 vCPU-hours."]}}